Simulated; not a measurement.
{"material": "amorphous SiO₂/largely crystalline HfO₂ with an oxide layer of 75% Tc and 25% Ba", "family": "dipole layers between amorphous silica and largely crystalline hafnia", "design": {"dopant": "Tc", "codopant": "Ba", "share": 25}, "added_cations_1e14_per_cm2": {"Ba": 1.81, "Tc": 5.44}, "method": "Learned potentials made this structure. NEP89 quenched the two films, and PET-MAD relaxed them, and then, with every mass set to 25 u, melted the middle of the stack at 5000 K, held it at 3200 K for 4.5 ps, cooled it to 1400 K in 9 ps and then to 100 K, and relaxed it. r²SCAN at 500 eV (PAW, Γ point, dipole correction) then relaxed it for up to 12 steps, towards 0.12 eV/Å. Atoms tagged 0 stayed where the potentials put them, and those tagged 2 moved as one body. The undoped stacks' and crystalline oxides' values were calculated beforehand in the DFT code, with the same PAW files. A threshold shift is the vacuum step of a blank, which is the same stack with a layer of HfO₂, less this stack's. In trials with Tc alone, no chain of bonds joined the silica to the hafnia in 8 of 11 cells. The shift of such a cell is that of two separate faces with the oxide between them, and not of a bonded gate stack.", "check_against_measurements": "This method missed its check: for six elements, differences between mean shifts were 0.32 V off, where 0.25 was allowed and predicting no change gives 0.44. That supports a large change's direction, and not its size. The other quantities are unchecked. No measured shift was compared for Ba. No measured shift was compared for Tc.", "limits": "There is no silicon channel, gate metal or fixed charge, and the layer was put at the interface by hand. The potentials have no explicit long-range electrostatics. PET-MAD's energies favour large dipoles more than r²SCAN's do, so it probably exaggerates differences between layers. The slab's free faces can set its gap. The melt's height is fixed by an assumed volume for each oxide, which the added thickness mostly repeats.", "note": "This is one small glass. Its step scatters from glass to glass by 0.6 to 1.2 V, depending on the layer, so only the mean of many is a prediction. A state's shares are as the DFT code divides it among the atoms, and another division would give other shares.", "zero_of_the_shifts": "The blank only adds HfO₂ to HfO₂, which should shift nothing, yet its vacuum step lies 0.26 ± 0.05 V from that of the stack with no layer, for an unknown cause. So the zero of these shifts is unsure by about that much, and those from the blank were mostly more negative than the measured ones.", "r2SCAN": {"vacuum_step_hafnia_less_silica_eV": -0.801, "slab_gap_eV": 1.637, "highest_filled_state_shares": {"O": 0.96, "Si": 0.0, "Hf": 0.04, "Tc": 0.0, "Ba": 0.0}, "lowest_empty_state_shares": {"O": 0.48, "Si": 0.0, "Hf": 0.03, "Tc": 0.49, "Ba": 0.0}, "threshold_shift_V": -0.55, "largest_force_left_eV_per_angstrom": 0.393, "dopants": {"Ba": {"effective_coordination_number": 5.52, "oxygen_bond_angstrom": 2.684, "share_of_its_oxygens_on_Si": 0.08, "share_of_its_oxygens_on_Hf": 0.38}, "Tc": {"effective_coordination_number": 4.0, "oxygen_bond_angstrom": 1.728, "share_of_its_oxygens_on_Si": 0.0, "share_of_its_oxygens_on_Hf": 0.4}}, "Si_O_Si_bridges": 48, "oxygens_on_one_Si": 0, "O_O_bonds": 0}, "structure_from_the_learned_potentials": {"cell_angstrom": [10.5, 10.5, 32.0], "elements": "O O O O Si O O Si O Si O Si O O O O O Si Si O O Si Si Si O Si O O O Si O O O Si Si O O O Si O Si O O Si O Si O O Si O O O O O Si O O O O O O Si O Si Si O O O Si O O Si O O Hf O O O O O Hf O Hf Hf O O O Hf Hf O Hf Hf O O Hf Hf O O O O O O O O O Hf O O Hf Hf O O O O O O O Hf O O O Hf Hf Hf O Hf Hf O O O Hf O O O Hf O O O Hf O Hf O Hf O Tc Tc O O O O Tc O O O Tc O O O O Tc O O Ba O O O O O O Ba O O Tc O O", "tags": "1110101011001110101010100111111101010000011100000000000110011100111100011122121222121121222221111111221212212122121121211121112222122112211121221111111111111111111111111111111", "positions_angstrom": [[2.372, 5.822, 11.641], [7.703, 8.39, 9.773], [9.838, 2.45, 12.212], [5.884, 2.443, 5.706], [0.723, 1.76, 11.698], [0.564, 1.267, 5.621], [7.234, 1.756, 12.235], [8.22, 1.629, 8.506], [8.656, 6.02, 9.665], [3.63, 5.345, 10.718], [4.979, 0.571, 7.471], [3.121, 4.092, 7.889], [6.52, 9.675, 11.851], [0.456, 9.396, 9.914], [0.897, 8.033, 12.123], [8.508, 2.124, 5.466], [9.08, 9.332, 11.825], [9.2, 8.319, 6.083], [1.401, 8.285, 9.195], [8.0, 7.351, 5.477], [5.786, 0.944, 10.054], [5.835, 0.018, 8.724], [7.701, 8.6, 11.386], [1.862, 1.843, 8.983], [3.276, 1.653, 5.837], [4.301, 7.813, 9.278], [8.455, 2.123, 10.006], [3.141, 4.953, 9.236], [10.151, 5.737, 11.827], [0.966, 6.576, 11.38], [8.005, 4.281, 11.579], [0.883, 6.853, 9.774], [7.012, 6.582, 7.754], [8.611, 5.768, 11.277], [3.934, 6.487, 6.376], [2.916, 8.516, 9.731], [9.583, 1.3, 7.703], [5.411, 6.386, 5.681], [4.66, 1.943, 6.656], [0.157, 7.94, 5.434], [6.974, 6.236, 6.153], [0.75, 0.213, 12.188], [3.205, 1.887, 9.933], [8.382, 2.693, 11.511], [1.915, 0.639, 7.891], [9.534, 1.0, 6.099], [1.792, 3.168, 8.021], [2.84, 7.321, 5.516], [8.152, 7.243, 8.714], [7.395, 0.229, 8.318], [2.162, 9.77, 5.63], [4.149, 7.168, 7.817], [7.429, 4.682, 5.834], [3.195, 5.057, 6.601], [1.643, 8.293, 6.013], [4.63, 1.396, 12.201], [4.626, 6.638, 10.406], [9.048, 9.944, 5.832], [7.467, 2.858, 7.748], [7.762, 7.036, 11.94], [4.189, 3.951, 11.382], [6.05, 0.763, 11.639], [4.41, 3.12, 7.745], [1.981, 0.748, 6.246], [3.572, 2.417, 11.446], [0.668, 1.814, 10.066], [5.353, 9.028, 9.102], [2.112, 2.447, 12.207], [7.337, 3.072, 6.14], [9.196, 7.953, 7.686], [1.437, 8.235, 7.61], [0.172, 9.364, 11.528], [3.934, 8.447, 22.829], [0.449, 8.56, 22.946], [2.156, 0.522, 26.138], [0.404, 6.92, 26.562], [9.115, 4.749, 18.362], [2.16, 9.768, 24.554], [3.726, 7.302, 19.717], [5.657, 9.776, 24.551], [9.156, 0.523, 26.136], [5.657, 7.249, 24.751], [9.178, 9.631, 22.438], [5.656, 0.526, 26.135], [6.025, 3.403, 20.65], [5.694, 0.699, 20.652], [5.656, 1.999, 24.745], [9.314, 5.293, 16.438], [7.408, 8.362, 25.034], [7.407, 4.48, 26.507], [5.656, 5.775, 26.139], [0.408, 3.108, 25.036], [3.908, 4.479, 26.511], [9.191, 3.352, 20.564], [5.986, 6.155, 17.413], [0.668, 7.405, 20.985], [7.472, 6.012, 16.228], [1.892, 3.646, 20.548], [1.807, 9.058, 20.806], [0.166, 0.636, 22.32], [0.407, 4.478, 26.508], [9.157, 7.244, 24.742], [0.509, 3.188, 22.955], [7.41, 6.922, 26.561], [7.337, 8.69, 22.823], [7.408, 3.112, 25.034], [2.157, 7.241, 24.748], [2.414, 6.618, 22.088], [3.906, 8.36, 25.038], [9.202, 2.381, 22.269], [7.407, 9.73, 26.509], [0.405, 9.728, 26.505], [7.424, 3.175, 22.961], [2.157, 1.991, 24.747], [5.719, 0.409, 17.923], [5.678, 6.478, 22.21], [3.905, 6.921, 26.566], [7.445, 4.324, 19.59], [9.158, 1.994, 24.747], [0.753, 3.061, 18.298], [3.931, 3.511, 22.921], [2.055, 4.438, 22.366], [3.906, 3.112, 25.036], [7.26, 7.331, 21.027], [9.206, 8.084, 21.036], [1.916, 10.116, 22.429], [2.156, 5.772, 26.14], [5.656, 4.527, 24.553], [3.906, 1.671, 26.562], [3.908, 9.729, 26.511], [5.774, 4.358, 22.365], [7.406, 1.673, 26.56], [9.154, 9.772, 24.551], [0.255, 1.152, 16.385], [5.348, 9.895, 22.394], [9.158, 4.521, 24.55], [0.407, 1.669, 26.566], [8.14, 0.709, 21.85], [0.239, 4.544, 19.78], [0.762, 6.4, 19.29], [9.156, 5.774, 26.134], [3.061, 3.19, 16.596], [0.408, 8.357, 25.033], [2.159, 4.52, 24.555], [6.747, 0.502, 19.278], [4.052, 7.012, 21.325], [0.756, 9.078, 17.305], [6.075, 4.249, 18.031], [10.011, 7.186, 15.587], [8.757, 9.717, 16.216], [2.748, 4.752, 15.992], [1.11, 5.181, 16.383], [2.941, 4.734, 14.332], [10.176, 0.588, 19.064], [9.775, 8.453, 16.79], [9.095, 3.742, 15.455], [4.386, 8.204, 14.305], [5.97, 10.37, 15.005], [2.359, 0.809, 18.359], [0.768, 1.331, 18.007], [3.471, 9.975, 16.156], [5.532, 8.151, 16.864], [3.954, 2.794, 19.295], [7.702, 1.894, 18.888], [0.328, 5.466, 21.636], [3.963, 5.801, 16.72], [7.647, 5.41, 21.326], [5.495, 8.507, 20.909], [7.618, 9.554, 19.403], [7.918, 1.667, 15.728], [9.03, 7.679, 18.088], [4.069, 5.192, 21.126], [4.846, 9.193, 15.588], [6.784, 6.47, 19.213], [3.716, 0.49, 22.347]]}, "structure_after_r2SCAN": {"cell_angstrom": [10.5, 10.5, 32.0], "elements": "O O O O Si O O Si O Si O Si O O O O O Si Si O O Si Si Si O Si O O O Si O O O Si Si O O O Si O Si O O Si O Si O O Si O O O O O Si O O O O O O Si O Si Si O O O Si O O Si O O Hf O O O O O Hf O Hf Hf O O O Hf Hf O Hf Hf O O Hf Hf O O O O O O O O O Hf O O Hf Hf O O O O O O O Hf O O O Hf Hf Hf O Hf Hf O O O Hf O O O Hf O O O Hf O Hf O Hf O Tc Tc O O O O Tc O O O Tc O O O O Tc O O Ba O O O O O O Ba O O Tc O O", "tags": "1110101011001110101010100111111101010000011100000000000110011100111100011122121222121121222221111111221212212122121121211121112222122112211121221111111111111111111111111111111", "positions_angstrom": [[2.386, 5.848, 11.614], [7.689, 8.386, 9.765], [9.83, 2.442, 12.206], [5.884, 2.443, 5.706], [0.722, 1.756, 11.7], [0.564, 1.267, 5.621], [7.222, 1.759, 12.228], [8.22, 1.629, 8.506], [8.66, 6.023, 9.66], [3.639, 5.349, 10.708], [4.979, 0.571, 7.471], [3.121, 4.092, 7.889], [6.525, 9.678, 11.826], [0.472, 9.405, 9.904], [0.876, 8.031, 12.116], [8.508, 2.124, 5.466], [9.081, 9.349, 11.782], [9.2, 8.319, 6.083], [1.408, 8.285, 9.193], [8.0, 7.351, 5.477], [5.784, 0.952, 10.047], [5.835, 0.018, 8.724], [7.706, 8.6, 11.374], [1.862, 1.843, 8.983], [3.276, 1.653, 5.837], [4.307, 7.809, 9.279], [8.45, 2.116, 10.007], [3.138, 4.947, 9.236], [10.164, 5.713, 11.792], [0.968, 6.576, 11.369], [8.002, 4.28, 11.56], [0.875, 6.861, 9.765], [7.012, 6.582, 7.754], [8.619, 5.766, 11.271], [3.934, 6.487, 6.376], [2.92, 8.502, 9.74], [9.583, 1.3, 7.703], [5.411, 6.386, 5.681], [4.66, 1.943, 6.656], [0.157, 7.94, 5.434], [6.974, 6.236, 6.153], [0.757, 0.21, 12.185], [3.204, 1.89, 9.928], [8.38, 2.698, 11.505], [1.915, 0.639, 7.891], [9.534, 1.0, 6.099], [1.792, 3.168, 8.021], [2.84, 7.321, 5.516], [8.152, 7.243, 8.714], [7.395, 0.229, 8.318], [2.162, 9.77, 5.63], [4.149, 7.168, 7.817], [7.429, 4.682, 5.834], [3.195, 5.057, 6.601], [1.643, 8.293, 6.013], [4.619, 1.393, 12.185], [4.651, 6.625, 10.388], [9.048, 9.944, 5.832], [7.467, 2.858, 7.748], [7.781, 7.039, 11.933], [4.184, 3.953, 11.386], [6.038, 0.757, 11.628], [4.41, 3.12, 7.745], [1.981, 0.748, 6.246], [3.563, 2.422, 11.439], [0.671, 1.814, 10.068], [5.348, 9.032, 9.1], [2.11, 2.448, 12.202], [7.337, 3.072, 6.14], [9.196, 7.953, 7.686], [1.437, 8.235, 7.61], [0.174, 9.371, 11.514], [3.107, 8.565, 22.385], [-0.294, 8.557, 22.509], [1.392, 0.578, 25.709], [-0.36, 6.977, 26.133], [8.391, 4.758, 17.941], [1.396, 9.825, 24.125], [2.877, 7.69, 19.251], [4.893, 9.832, 24.122], [8.392, 0.579, 25.707], [4.893, 7.305, 24.322], [8.449, 9.66, 22.004], [4.892, 0.582, 25.706], [5.341, 3.343, 20.257], [5.072, 0.61, 20.195], [4.892, 2.055, 24.316], [8.574, 5.364, 16.005], [6.644, 8.419, 24.605], [6.643, 4.536, 26.078], [4.892, 5.831, 25.71], [-0.356, 3.164, 24.607], [3.144, 4.536, 26.082], [8.502, 3.411, 20.18], [5.296, 6.27, 17.06], [-0.102, 7.459, 20.529], [6.736, 6.093, 15.833], [1.224, 3.797, 20.111], [0.969, 9.144, 20.345], [-0.548, 0.658, 21.965], [-0.357, 4.534, 26.078], [8.393, 7.3, 24.312], [-0.263, 3.215, 22.527], [6.646, 6.979, 26.132], [6.583, 8.745, 22.399], [6.644, 3.169, 24.604], [1.393, 7.297, 24.319], [1.782, 6.569, 21.496], [3.142, 8.417, 24.609], [8.452, 2.388, 21.844], [6.643, 9.787, 26.08], [-0.359, 9.784, 26.076], [6.676, 3.177, 22.544], [1.393, 2.047, 24.318], [4.969, 0.663, 17.481], [4.842, 6.516, 21.845], [3.141, 6.977, 26.137], [6.725, 4.297, 19.14], [8.394, 2.05, 24.318], [-0.026, 2.895, 17.951], [3.168, 3.762, 22.349], [1.196, 4.48, 21.975], [3.142, 3.168, 24.607], [6.519, 7.317, 20.67], [8.429, 8.126, 20.592], [1.208, 10.132, 21.997], [1.392, 5.828, 25.711], [4.892, 4.583, 24.124], [3.142, 1.728, 26.133], [3.144, 9.786, 26.082], [5.105, 4.391, 21.915], [6.642, 1.729, 26.131], [8.39, 9.828, 24.122], [0.021, 1.334, 15.612], [4.557, 9.895, 21.956], [8.394, 4.577, 24.121], [-0.357, 1.726, 26.136], [7.49, 0.72, 21.27], [-0.479, 4.575, 19.313], [-0.003, 6.447, 18.869], [8.392, 5.83, 25.705], [2.391, 3.298, 16.402], [-0.356, 8.414, 24.604], [1.395, 4.576, 24.126], [6.079, 0.605, 18.767], [3.364, 7.008, 20.705], [0.641, 8.747, 15.958], [5.335, 4.368, 17.671], [9.472, 6.831, 14.663], [8.723, 9.602, 14.849], [1.98, 4.854, 15.848], [0.38, 5.234, 16.41], [2.006, 4.857, 14.178], [9.492, 0.28, 17.918], [9.547, 8.307, 15.631], [8.442, 3.805, 15.035], [4.225, 8.218, 13.695], [5.718, 10.359, 14.644], [1.763, 0.734, 17.813], [0.224, 1.284, 17.31], [3.017, 10.137, 15.211], [4.794, 8.272, 16.45], [3.243, 2.689, 19.03], [7.04, 2.029, 18.46], [-0.446, 5.523, 21.205], [3.203, 5.95, 16.474], [6.824, 5.385, 20.924], [4.786, 8.475, 20.466], [6.967, 9.689, 18.619], [7.695, 1.528, 15.212], [8.752, 7.833, 17.065], [3.646, 5.403, 20.069], [4.43, 9.255, 15.01], [6.214, 6.621, 18.781], [2.978, 0.579, 21.815]]}, "run_times": ["melt and quench of 2 cells with the learned potential PET-MAD, 64 runs (175 atoms): 2,248 to 10,662 s each on 4 vCPUs (AMD EPYC, Intel Xeon).", "r²SCAN relaxation, 127 runs (175 atoms): 218 to 2,602 s each on 16 vCPUs (AMD EPYC, Intel Xeon).", "HSE06 single point, 2 runs (175 atoms): 895 to 1,028 s each on 16 vCPUs (AMD EPYC)."]}